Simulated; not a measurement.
{"formula": "Sr2Ca3Mg", "space_group": "Cmmm", "property": "orbital make-up of the electronic states", "method": {"name": "r²SCAN, with Löwdin's projections of the states", "program": "our DFT code", "known_error": "In our tests on 61 crystals, our DFT code and VASP agreed within 0.05 eV on a centre and 1 point on a share nine times in ten, but another choice of orbitals often changes a share by 10 to 60% of itself, and typically moves a centre by 0.1 eV, or by 0.3 for an early metal's d and 0.7 for a metal's p."}, "notes": ["Our DFT code projects the states on free atoms' orbitals, made orthogonal by Löwdin's method, and our own script averages over energy, so counts and shares are approximate.", "Densities of states are of both spins, and are converged to about 5%, except beside narrow peaks and in dips. Those at the Fermi level are averaged over about 0.1 eV, so beside a steep edge they take in its tail.", "The rest of the states lies in shells that aren't named, such as most elements' outer s, or in no orbital, as between the atoms. Most metals' empty p shells aren't projected on, so their neighbours' counts and shares take in part of that weight.", "The empty d shells of Sr and Ca are projected on for the shares, and not for the counts.", "The d shells of Sr and Ca are wide enough to take in part of the neighbours' states, so their weight at the Fermi level can be too high."], "structure": {"cell": {"a": 5.861, "b": 17.613, "c": 10.072}, "sites": [["Sr", "2a", 0, 0, 0], ["Sr", "2d", 0, 0, 0.5], ["Sr", "4i", 0, 0.334, 0], ["Ca", "4l", 0, 0.5, 0.2729], ["Ca", "8n", 0, 0.1779, 0.2982], ["Mg", "4j", 0, 0.347, 0.5]], "relaxed_in": "r²SCAN", "starting_structure": "a calculated one from the Alexandria database"}, "values": {"states_at_the_fermi_level_per_eV_per_atom": 1.08, "mean_states_per_eV_per_atom_in_ranges_from_the_fermi_level": {"−1.5 to 0 eV": 0.75, "−0.3 to 0 eV": 1.04, "0 to 0.3 eV": 1.17, "0 to 1.5 eV": 1.35}, "shares_at_the_fermi_level_percent": {"Ca 3d": 35, "Sr 4d": 34, "the rest": 31}, "states_at_the_fermi_level_per_eV_per_atom_of_its_element": {"Sr 4d": 1.09, "Ca 3d": 0.77}}, "ground_state": {"method": "r²SCAN", "program": "our DFT code", "energy_above_hull_meV_per_atom": 59, "magnetic_order": "none"}, "notes_on_the_results": {"notes": ["This analysis names no shell of its elements.", "Within 1.5 eV of the Fermi level the density of states, per eV and atom and averaged over about 0.1 eV, is highest (1.73) at +0.95 eV. Within 1.5 eV of the Fermi level it is lowest (0.56) at −1.35 eV."]}, "run_times": {"this_property": ["Our DFT code, r²SCAN single point with density of states (12 atoms, 196 k-points, 1,008-point k-mesh for the density of states): 60 s on 16 vCPUs (AMD EPYC)."]}}